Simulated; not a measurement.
{"formula": "AlRuIrO6", "space_group": "P-31c", "property": "band gap", "method": {"name": "HSE06, without phonons or spin–orbit coupling", "program": "dft", "known_error": "In our one test on a magnet of a 4d or 5d metal HSE06's gap was about 2 eV wider than the measured one, and in 44 magnetic insulators of 3d metals it missed by 0.7 eV on average."}, "notes": ["The least direct gap is taken within one spin.", "HSE06's band edges were sought on its k-mesh, at points where the ground state's bands lie at or near their edges, and where its own levels pointed to a narrower gap. So a place that symmetry doesn't fix is usually taken from those bands, and is only rough.", "HSE06 with spin–orbit coupling isn't set up here for magnets.", "Spin–orbit coupling, which is left out, may change this gap.", "Coordinates of k are in the reciprocal axes of the conventional cell.", "The remaining notes are on the crystal's structure and ground state.", "Without a U, r²SCAN can turn an insulating oxide or halide with moments into a metal.", "The magnetic orders were compared without spin–orbit coupling, which is strong on Ru, and can change which is lowest.", "r²SCAN can give a metal moments that are too large, or that the real one lacks, and can choose the wrong order."], "caution": "Some of these results are doubtful; see the notes after them.", "structure": {"cell": {"a": 4.919, "c": 8.394}, "sites": [["Al", "2c", "1/3", "2/3", 0.25], ["Ru", "2b", 0, 0, 0], ["Ir", "2d", "2/3", "1/3", 0.25], ["O", "12i", 0.0138, 0.3434, 0.1278]], "relaxed_in": "r²SCAN", "starting_structure": "a calculated one from the Alexandria database"}, "values": {"band_gap_eV": 0.59, "gap_type": "indirect", "valence_top_at": "M", "conduction_bottom_at": "near k = (0.63, −0.26, 0.16)", "least_direct_gap_eV": 0.65, "least_direct_gap_at": "M", "band_gap_with_spin_orbit_eV": null}, "ground_state": {"method": "r²SCAN", "program": "dft", "energy_above_hull_meV_per_atom": 82, "band_gap_eV": 0.0, "band_gap_with_spin_orbit_eV": 0.0, "magnetic_order": "ferromagnetic"}, "notes_on_the_results": {"notes": ["Both edges belong to the minority spin.", "HSE06 can hold up moments and open a false gap in a compound of a 4d or 5d metal that is really a metal, as many ruthenates and molybdates are.", "The structure was relaxed as a metal's, since r²SCAN leaves it no gap."]}, "run_times": {"this_property": ["HSE06 single point with band energies, 3 runs (18 atoms, 144 k-points, spin-polarised): from 94 s (bands at 6 k-points) to 3.3 min (bands at 9 k-points) on 16 vCPUs (AMD EPYC), summing to 6.9 min.", "PBEsol+U single point, 3 runs (18 atoms, 18 k-points, spin-polarised): 10 s to 1.8 min each on 4 vCPUs (Intel Xeon), summing to 2.2 min.", "PBEsol+U search for the lowest filling of the orbitals (18 atoms, 18 k-points, spin-polarised, light settings): 2.1 min on 4 vCPUs (Intel Xeon).", "PBEsol+U single point, 5 runs (18 atoms, 18 k-points, spin-polarised): 8 to 33 s each on 4 vCPUs (Intel Xeon), summing to 1.7 min.", "Together these used 2.2 vCPU-hours."]}}